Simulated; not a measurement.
{"formula": "BeAl2O4", "space_group": "Pnma", "property": "relaxed structure and formation energy", "method": {"name": "r²SCAN", "program": "our DFT code", "known_error": "On oxides and halides in our tests, it missed measured formation enthalpies by 0.07 eV per atom and volumes by 1% on average. Its competing phases and elements may have used any of our builds. Put on one zero, their energies agreed within 0.13 meV per atom in nine of ten, but about one magnetic run in fifty ended in another state."}, "notes": ["A learned potential took the relaxation's first steps, and DFT finished it. No distortion of lower symmetry was looked for, except any that an order of spins or orbitals brings, so the crystal may be unstable against one.", "The hull is built from a list of measured and predicted phases of these elements, in the same method. Most of those were relaxed by a learned potential and then loosely by DFT, which in a few left the potential's cell as it was.", "A label such as Al1 counts that element's sites, in the structure's order.", "The formation energy is relative to hcp Be, fcc Al and O₂ molecules.", "The gap in r²SCAN is typically 20 to 30% too narrow, by our tests."], "structure": {"cell": {"a": 9.403, "b": 5.473, "c": 4.422}, "sites": [["Be", "4c", 0.0925, 0.25, 0.4328], ["Al", "4a", 0, 0, 0], ["Al", "4c", 0.2726, 0.25, 0.9948], ["O", "4c", 0.0903, 0.25, 0.7868], ["O", "4c", 0.4333, 0.25, 0.2411], ["O", "8d", 0.1632, 0.0157, 0.2568]], "relaxed_in": "r²SCAN", "before_relaxation": {"source": "a measured one from the Crystallography Open Database", "space_group": "Pnma", "cell": {"a": 9.396, "b": 5.471, "c": 4.424}, "sites": [["Be", "4c", 0.0929, 0.25, 0.4333], ["Al", "4a", 0, 0, 0], ["Al", "4c", 0.2731, 0.25, 0.9949], ["O", "4c", 0.0901, 0.25, 0.7874], ["O", "4c", 0.433, 0.25, 0.2422], ["O", "8d", 0.1631, 0.0154, 0.2568]]}}, "values": {"formation_energy_eV_per_atom": -3.232, "energy_above_hull_meV_per_atom": 0, "cohesive_energy_eV_per_atom": 6.42, "band_gap_eV": 7.35, "gap_is_direct": true, "least_direct_gap_eV": 7.35, "density_g_per_cm3": 3.71, "volume_Å3_per_atom": 8.13, "magnetic_order": "none", "dimensions_of_bonding": 3, "is_polar": false, "nearest_neighbours_Å": {"Be–O": 1.57, "Al–O": 1.86}, "neighbours": {"Be": "4 O (1 at 1.57, 2 at 1.64 and 1 at 1.68 Å) [BeO₄ tetrahedron, angles 98 to 119°]", "Al1": "6 O (2 at 1.87, 2 at 1.89 and 2 at 1.91 Å) [AlO₆ octahedron, angles 83 to 97°]", "Al2": "6 O at 1.86 to 2.01 Å [AlO₆ octahedron, angles 79 to 100°]", "O1": "1 Be at 1.57 Å and 3 Al (2 at 1.87 and 1 at 1.95 Å)", "O2": "1 Be at 1.68 Å and 3 Al (1 at 1.86 and 2 at 1.89 Å)", "O3": "1 Be at 1.64 Å and 3 Al (1 at 1.89, 1 at 1.91 and 1 at 2.01 Å)"}, "shortest_distances_of_other_pairs_Å": {"Be–Al": 2.51, "Al–Al": 2.74, "Be–Be": 3.3}, "lowest_mixture_of_other_formulas": [{"formula": "BeAl6O10", "space_group": "P2_1/c", "share_of_atoms": 0.809, "formation_energy_eV_per_atom": -3.272, "structure_is_from": "the Materials Project"}, {"formula": "BeO", "space_group": "P6_3mc", "share_of_atoms": 0.191, "formation_energy_eV_per_atom": -2.978, "structure_is_from": "the Materials Project"}], "energy_above_that_mixture_meV_per_atom": -16}, "measured": ["Measured at 298 K: a = 9.396 Å, b = 5.471 Å and c = 4.424 Å (Hazen and Finger, Physics and Chemistry of Minerals, 1987; COD 9005861). The relaxed volume is 0.1% larger. In the measured cell, the relaxed fractional coordinates put every atom within 0.01 Å of its measured place.", "The measured enthalpy of formation is −3.407 eV per atom, at room temperature, taken here to be of the form with space group Pnma (quoted by Friedrich et al., arXiv:1811.08952, 2018).", "The measured bulk modulus is 242 GPa, by x-ray diffraction under pressure (Hazen, Physics and Chemistry of Minerals, 1987).", "The measured isotropic shear modulus is 160 GPa, from the elastic constants, on a single crystal (Wang et al., Journal of Geophysical Research, 1975).", "The measured transverse speed of sound is 6.56 km/s, from the elastic constants, on a single crystal (Wang et al., Journal of Geophysical Research, 1975).", "The measured melting point is 2146 K (quoted by Ishihara and West, Journal of Research of the National Bureau of Standards Section A: Physics and Chemistry, 1976).", "The measured heat capacity is 15.05 J/(K·mol of atoms), at 298 K, by calorimetry (assessed by Ishihara and West, Journal of Research of the National Bureau of Standards Section A: Physics and Chemistry, 1976).", "The measured standard entropy is 9.47 J/(K·mol of atoms), at 298 K, from the measured heat capacity (assessed by Ishihara and West, Journal of Research of the National Bureau of Standards Section A: Physics and Chemistry, 1976).", "The measured elastic constants include C₁₁ = 438.7 GPa, C₁₂ = 128 GPa, C₁₃ = 125 GPa, C₃₃ = 527.7 GPa, C₄₄ = 145.8 GPa and C₆₆ = 144.4 GPa, on a single crystal (Wang et al., Journal of Geophysical Research, 1975). In this crystal's measurements the axes have been renamed where needed, so that they should be the calculated cell's. The papers may name them otherwise.", "A measured enthalpy of formation is usually for about 298 K, and from the elements in their standard states. It includes zero-point motion and the heat that the compound and its elements take up from 0 K, which a calculated formation energy leaves out.", "Measured: band gap 9.0 eV (approximate value).", "Measured: band gap 9.0 eV (chrysoberyl, single crystal).", "Measured: density 3.6997 g/cm³ (chrysoberyl, orthorhombic, X-ray).", "Measured: density 3.72 g/cm³ (chrysoberyl, yellow gem).", "Measured: density 3.75 g/cm³ (chrysoberyl).", "Measured: formation enthalpy -2301 kJ/mol, or -3.407 eV/atom (298 K, Kubaschewski's thermochemical tables).", "Measured: formation enthalpy -2298.5 kJ/mol (chrysoberyl, 298 K).", "Measured: formation enthalpy -2301 kJ/mol (298 K, Kubaschewski's thermochemical tables).", "Measured: volume 8.16 Å³/atom (diffraction).", "Measured: volume 8.12 Å³/atom (298 K, diffraction).", "Measured: volume 8.14 Å³/atom (diffraction)."], "notes_on_the_results": {"notes": ["Through its 4 O, Be shares edges with 3 Al, and corners with 6 Al. Through its 6 O, Al1 shares edges with 2 Be and 4 Al, and corners with 2 Be and 4 Al (Al–O–Al 123 to 129°). Through its 6 O, Al2 shares edges with 1 Be and 2 Al, and corners with 4 Be and 8 Al (Al–O–Al 123 to 130°).", "An estimate puts this formula's other structure higher. It rests on a stored DFT result in ABINIT's r²SCAN, shifted by a fit to the scale of our DFT code's r²SCAN. Only the shift depends on a structure that a learned potential relaxed. The nearest is in space group Fd-3m, and is estimated to lie about 55 meV per atom higher.", "The relaxed crystal is itself among the listed phases, one from the Materials Project, and the Materials Project or the COD lists a sample in its space group.", "No moments survive from a start with parallel spins.", "The band gap is direct, at Γ."]}, "run_times": {"relaxation_and_ground_state": ["Our DFT code, r²SCAN single point (28 atoms, 48 k-points, spin-polarised): 15 s on 4 vCPUs (AMD EPYC).", "Our DFT code, r²SCAN single point (28 atoms, 180 k-points): 8 s on 16 vCPUs (AMD EPYC).", "Our DFT code, r²SCAN relaxation (28 atoms, 48 k-points, 4 steps): 7 s on 16 vCPUs (AMD EPYC).", "Our DFT code, r²SCAN single point with band energies (28 atoms, 48 k-points, bands at 86 k-points): 27 s on 4 vCPUs (Intel Xeon Platinum 8488C).", "Our DFT code, r²SCAN single point with band energies (28 atoms, 48 k-points, bands at 4 k-points): 3 s on one H100 GPU.", "Together these used 6.8 vCPU-minutes and 3 s of an H100."]}}